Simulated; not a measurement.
{"formula": "Ta5Cu", "space_group": "C2/m", "property": "optical response and colour of a metal", "method": {"name": "r²SCAN", "program": "dft", "known_error": "In our tests on 21 metals, its reflectance near 633 nm missed the measured one by 4 percentage points in the median, but by 19 to 28 in copper, TiN and AuAl₂, and in an earlier test by 38 in VN."}, "notes": ["The spectrum is that of independent particles, without local fields or spin–orbit coupling. The free electrons' damping isn't calculated, but taken as 0.1 eV. The transitions between bands are smeared by 0.1 eV, and their lifetimes, which would smooth peaks and dips, are left out.", "A reflectance is a flat surface's at normal incidence, and the colour is that of its mirror reflection in daylight. They and ε are means over polarisations. The film is free-standing and has that mean ε, and the sunlight is AM1.5G. The sphere is far smaller than the wavelength, and a value for a range is a mean over photon energy.", "The lowest plasmon is taken as the first energy at which ε₁ rises through zero with an ε₂ under 2, or under 5 if that zero is sharp. The strongest peak of energy loss can lie far higher. Over 8 eV ε₁ often grazes zero, so the plasmon can be many eV wide, and another zero could have counted. Its energy hasn't been tested against measurement."], "structure": {"cell": {"a": 10.248, "b": 3.403, "c": 6.19, "beta": 108.04}, "sites": [["Ta", "2a", 0, 0, 0], ["Ta", "4i", 0.3361, 0, 0.1721], ["Ta", "4i", 0.3386, 0, 0.6666], ["Cu", "2c", 0, 0, 0.5]], "relaxed_in": "r²SCAN", "starting_structure": "a calculated one from the Alexandria database"}, "values": {"unscreened_plasma_energy_of_free_electrons_eV": 4.77, "least_unscreened_plasma_energy_over_polarisations_eV": 3.56, "polarisation_of_plasmon_and_onset": "in the direction in which the crystal conducts best", "lowest_plasmon_eV": 21.04, "interband_onset_eV": null, "reflectance_percent": {"450 nm": 55, "550 nm": 61, "633 nm": 64, "650 nm": 64}, "permittivity_at_633_nm": {"ε1": -8.3, "ε2": 27}, "interband_ε2": {"0.5 eV": 77, "0.75 eV": 66, "1 eV": 52, "1.25 eV": 42, "1.5 eV": 34, "2 eV": 25, "3 eV": 16, "5 eV": 14}, "plasmonic_quality_−ε1/ε2_at_633_nm": 0.31, "colour_CIELAB": {"L*": 82, "a*": 1, "b*": 5, "C*": 5}, "sunlight_absorbed_by_an_opaque_piece_percent": 35, "daylight_through_a_10_nm_film_percent": 19, "width_of_hyperbolic_range_eV": 0.0, "absorption_of_a_small_sphere_in_water_um2_per_um3": {"400 to 700 nm": 14, "700 to 1350 nm": 3.7}, "mean_interband_ε2_from_800_to_2500_nm": 53}, "ground_state": {"method": "r²SCAN", "program": "dft", "energy_above_hull_meV_per_atom": 79, "magnetic_order": "none"}, "notes_on_the_results": {"notes": ["The free electrons' plasma energy is 4.77 eV (5.8 along b, 4.7 along c and 3.6 perpendicular to the bc plane). The plasmon is given for light polarised in the direction in which the crystal conducts best. That polarisation's ε₁ first rises through zero at 3.91 eV, but with an ε₂ of 12 that is too damped to count as a plasmon. The lowest zero that is sharp, or has little loss, is the plasmon at 21.04 eV.", "Up to 8 eV, the mean ε₂ of the transitions between bands has a local peak of 14 at 5.4 eV. For light polarised in the direction in which the crystal conducts best, the ε₂ of the transitions between bands is already over 1 at 0.3 eV, the lowest energy that is looked at, so no onset is given. A clear window, in which it stays under 1 just above the plasmon, is looked for only where the plasmon lies under 5 eV.", "At 633 nm, by axis, ε is −17 + 30i at 33° from a, −6.5 + 22i along b and −1.7 + 28i at 15° from c. Depending on the polarisation, the reflectance runs from 60 to 71%, a contrast of 11 points.", "The absorption of a small sphere of it in water has no strong, clear peak between 0.5 and 5 eV, but rises to 35 μm² per μm³ by 5 eV. The sphere's plasmon needs ε₁ near −3.5 and a small ε₂.", "From 5.01 eV to 5.36 eV, ε₁ is negative for one polarisation and positive for another, and that is the widest of several such stretches. But to count as hyperbolic it has to be larger in size than ε₂ in both, and no such range is 0.05 eV wide. Within that stretch it comes nearest at 5.13 eV, where ε is −1.1 + 14i at 10° from c and 1.0 + 14i along b."]}, "run_times": {"this_property": ["r²SCAN single point with independent-particle optics (6 atoms, 600 k-points, 100 bands, k·p interpolation between the k-points): 1.8 min on 4 vCPUs (AMD EPYC)."]}}